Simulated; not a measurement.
{"formula": "KAmO3", "space_group": "Pm-3m", "property": "Bader charges", "method": {"name": "r²SCAN, with Bader's analysis of the density", "program": "our DFT code", "known_error": "In our tests on over 100 crystals, our DFT code's and VASP's mean charges of an element differed by 0.01 e in the median, and by about 0.3 e at most, in perchlorates, where our DFT code's match a calculation with all the electrons."}, "notes": ["A Bader charge is not an oxidation state: in a salt it's usually smaller, and in an alloy it also counts how the atoms share the space.", "Our own script averages the atoms' charges, and gives any maximum of the density on a bond between two like atoms of a non-metal or metalloid to those atoms.", "The values leave out spin–orbit coupling.", "The remaining notes are on the crystal's structure and ground state.", "Nearly all the compounds of Am from which the hull is built are copies of like elements' compounds, so a missing competing phase is likelier than usual.", "A partly filled 5f shell has several states in r²SCAN, and a calculation can end in one that is up to 0.1 eV per atom above the lowest, with another gap and another ranking of the magnetic orders. In our tests against measurement, r²SCAN bound trivalent americium too weakly, by about 0.8 eV for each Am atom, and tetravalent by 0.4. So it can make americium divalent where it really isn't.", "r²SCAN puts the filled 5f levels of americium too high and the empty ones too low, so the real gap may be much wider than r²SCAN's, as it was by 1.5 to 2 eV in our tests of three dioxides.", "With spin–orbit coupling a gap in r²SCAN is usually too narrow, so it needn't be nearer the real one than the gap without.", "r²SCAN can choose the wrong magnetic order, or give one to a crystal that really has none."], "caution": "The crystal's structure or ground state is in some doubt; see the notes after the results.", "values": {"mean_charges_e": {"K": 0.85, "Am": 2.47, "O": -1.11}, "mean_basin_volumes_Å3": {"K": 17.8, "Am": 14.3, "O": 14.6}}, "structure": {"cell": {"a": 4.234}, "sites": [["K", "1a", 0, 0, 0], ["Am", "1b", 0.5, 0.5, 0.5], ["O", "3c", 0, 0.5, 0.5]], "relaxed_in": "r²SCAN", "starting_structure": "a guess, made by putting other elements into another crystal's structure, with its cell estimated from like compounds, by learned potentials and a fit to DFT's volumes"}, "ground_state": {"method": "r²SCAN", "program": "our DFT code", "energy_above_hull_meV_per_atom": 3, "magnetic_order": "antiferromagnetic"}, "notes_on_the_results": {"notes": ["The remaining notes are on the crystal's structure and ground state.", "The ground state's moments on americium are the spins alone, without the orbital moments that spin–orbit coupling brings. The real moments on americium, and their order, may be quite different, or they may vanish."]}, "run_times": {"this_property": ["Our DFT code, r²SCAN single point with Bader charges (10 atoms, 7×7×7 k-mesh, spin-polarised): 26 s on 4 vCPUs (Intel Xeon)."]}}